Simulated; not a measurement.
{"formula": "Cs2KNaTe2", "space_group": "Ibam", "property": "effective masses", "method": {"name": "r²SCAN+rVV10 without spin–orbit coupling or phonons, as the bare bands' conductivity masses, averaged over each edge's carriers at 300 K", "program": "The DFT code and BoltzTraP2 26.3.1", "known_error": "In our tests against HSE06 with spin–orbit coupling, r²SCAN's mean masses were 8% off for the electrons of 12 semiconductors and 13% off for the holes of nine, which were mostly too light."}, "notes": ["A carrier's mass is the harmonic mean over directions.", "The distance to the next band is the least at one k-point, among the states within 0.1 eV of the edge.", "Spin–orbit coupling on its heavy atoms can change the masses markedly.", "Coordinates of k are in the reciprocal axes of the conventional cell.", "The remaining notes are on the crystal's structure and ground state.", "The gap in r²SCAN+rVV10 is typically 20 to 30% too narrow, by our tests.", "With spin–orbit coupling a gap in r²SCAN+rVV10 is usually too narrow, so it needn't be nearer the real one than the gap without."], "values": {"electron_mass_mₑ": 0.27, "electron_masses_by_direction_mₑ": {"along b": 0.26, "along a": 0.27, "along c": 0.28}, "electron_density_of_states_mass_mₑ": 0.26, "effective_density_of_conduction_states_at_300_K_per_cm3": 3.4e+18, "conduction_bottom_at": "Γ", "distance_to_the_next_conduction_band_eV": 0.34, "hole_mass_mₑ": 2.6, "hole_masses_by_direction_mₑ": {"along c": 1.4, "along a": 3.3, "along b": 6.0}, "hole_density_of_states_mass_mₑ": 3.6, "effective_density_of_valence_states_at_300_K_per_cm3": 1.7e+20, "valence_top_at": "zone-boundary point k = (0, 1, 0)", "distance_to_the_next_valence_band_eV": 0.0}, "structure": {"cell": {"a": 7.736, "b": 17.406, "c": 7.64}, "sites": [["Cs", "8j", 0.2515, 0.3259, 0], ["K", "4a", 0, 0, 0.25], ["Na", "4b", 0.5, 0, 0.25], ["Te", "8j", 0.2267, 0.607, 0]], "relaxed_in": "r²SCAN+rVV10", "starting_structure": "a calculated one from the Alexandria database"}, "ground_state": {"method": "r²SCAN+rVV10", "program": "dft", "energy_above_hull_meV_per_atom": 21, "magnetic_order": "none"}, "run_times": {"this_property": ["r²SCAN+rVV10 single point with band energies, 6 runs (12 atoms, 3×3×3 k-mesh): from 6 s (bands at 26 k-points) to 47 s (bands at 320 k-points) on 16 vCPUs, summing to 2.2 min.", "BoltzTraP2, band interpolation and Boltzmann transport (12 atoms, 10 bands, 465 irreducible k-points): 12 s on 4 vCPUs (Intel Xeon).", "Together these used 36 vCPU-minutes."]}}